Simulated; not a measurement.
{"formula": "C16H14O4S2", "space_group": "P-1", "property": "relaxed structure and formation energy", "method": {"name": "r²SCAN+rVV10", "program": "dft", "known_error": "On molecular and organic crystals with hydrogen in our tests, none with a Hubbard U, it put 14 formation energies 0.1 eV per atom below their measured enthalpies, and made volumes 5% too small, on average. Its competing phases and elements may have used any of our builds. Put on one zero, their energies agreed within 0.13 meV per atom in nine of ten, but about one magnetic run in fifty ended in another state."}, "notes": ["The hull is built from a list of measured and predicted phases of these elements, in the same method. Most of those were relaxed by a learned potential and then loosely by DFT, which in a few left the potential's cell as it was.", "The formation energy leaves out zero-point energy, which matters with so much hydrogen.", "The cohesive energy is relative to free atoms, and not to free molecules.", "An organic compound can lie far above the hull and still keep, since its bonds change only over high barriers.", "The groups are judged by their atoms' distances, and leave out bonds to metals.", "A label such as C1 counts that element's sites, in the structure's order.", "The formation energy is relative to graphite, H₂ molecules, O₂ molecules and orthorhombic S₈.", "Our list of phases has no other structure of this formula, so none was compared.", "In a crystal of molecules, the gap in r²SCAN+rVV10 was typically 35 to 45% narrower than by G₀W₀ in our tests."], "caution": "Some of these results are doubtful; see the notes after them.", "values": {"formation_energy_eV_per_atom": -0.217, "energy_above_hull_meV_per_atom": 192, "cohesive_energy_eV_per_atom": 5.04, "band_gap_eV": 3.05, "gap_is_direct": false, "least_direct_gap_eV": 3.13, "density_g_per_cm3": 1.53, "volume_Å3_per_atom": 10.1, "magnetic_order": "none", "covalent_groups_of_non_metals_per_formula_unit": {"C16H14O4S2": 1}, "dimensions_of_bonding": 0, "is_polar": false, "nearest_neighbours_Å": {"C–H": 1.08, "C–O": 1.22, "C–C": 1.38, "C–S": 1.77}, "neighbours": {"C1, C5, C6, C7, C8, C10, C11 and C12": "1 H at 1.08 to 1.09 Å and 2 C at 1.38 to 1.40 Å (C–C–C 119 to 121°)", "C2 and C16": "3 C at 1.40 to 1.48 Å", "C3 and C15": "2 O at 1.22 to 1.34 Å (123° apart) and 1 C at 1.48 Å", "C4 and C14": "3 H at 1.09 Å and 1 O at 1.43 to 1.44 Å", "C9 and C13": "2 C at 1.39 to 1.40 Å (120 to 121° apart) and 1 S at 1.77 Å", "H1, H2, H3, H4, H5, H6, H7, H8, H9, H10, H11, H12, H13 and H14": "1 C at 1.08 to 1.09 Å", "O1 and O4": "1 C at 1.22 Å", "O2 and O3": "2 C at 1.34 to 1.44 Å (116° apart)", "S1 and S2": "1 C at 1.77 Å and 1 S at 2.02 Å (C–S–S 106 to 107°)"}, "lowest_mixture_of_other_formulas": [{"formula": "C", "share_of_atoms": 0.403}, {"formula": "H2O", "space_group": "R-3", "share_of_atoms": 0.333, "formation_energy_eV_per_atom": -1.067, "structure_is_from": "the Materials Project"}, {"formula": "CH4", "space_group": "I-43m", "share_of_atoms": 0.208, "formation_energy_eV_per_atom": -0.258, "structure_is_from": "the Materials Project"}, {"formula": "S", "share_of_atoms": 0.056}], "energy_above_that_mixture_meV_per_atom": 192}, "structure": {"cell": {"a": 5.995, "b": 7.199, "c": 17.572, "alpha": 83.83, "beta": 85.39, "gamma": 74.91}, "sites": [["C", "2i", -0.007, 0.0398, 0.3972], ["C", "2i", 0.0314, 0.7612, 0.6166], ["C", "2i", 0.1194, 0.3339, 0.4191], ["C", "2i", 0.0876, 0.6586, 0.1908], ["C", "2i", 0.1464, 0.0483, 0.6372], ["C", "2i", 0.1988, 0.6524, 0.6658], ["C", "2i", 0.2202, 0.2632, 0.0738], ["C", "2i", 0.2921, 0.3117, -0.0008], ["C", "2i", 0.3153, 0.9373, 0.6853], ["C", "2i", 0.3116, 0.8334, 0.9705], ["C", "2i", 0.3417, 0.7387, 0.7002], ["C", "2i", 0.3818, 0.884, 0.8959], ["C", "2i", 0.3836, 0.1638, 0.1262], ["C", "2i", 0.42, 0.2846, 0.5032], ["C", "2i", 0.4021, 0.6776, 0.1033], ["C", "2i", 0.4728, 0.7358, 0.0236], ["H", "2i", 0.0959, 0.3273, 0.8138], ["H", "2i", 0.0376, 0.3008, 0.0918], ["H", "2i", 0.1214, 0.2033, 0.6266], ["H", "2i", 0.1213, 0.953, 0.4351], ["H", "2i", 0.1295, 0.8692, 0.988], ["H", "2i", 0.167, 0.3852, 0.9577], ["H", "2i", 0.1158, 0.7502, 0.2328], ["H", "2i", 0.1772, 0.5092, 0.2071], ["H", "2i", 0.2158, 0.4985, 0.6777], ["H", "2i", 0.2553, 0.961, 0.8552], ["H", "2i", 0.3185, 0.3968, 0.5379], ["H", "2i", 0.4685, 0.6521, 0.7388], ["H", "2i", 0.5343, 0.3437, 0.4618], ["H", "2i", 0.4819, 0.8367, 0.4609], ["O", "2i", 0.1112, 0.5054, 0.4097], ["O", "2i", 0.1711, 0.7204, 0.1157], ["O", "2i", 0.269, 0.2068, 0.464], ["O", "2i", 0.4639, 0.4021, 0.8478], ["S", "2i", 0.2668, 0.1127, 0.2194], ["S", "2i", 0.4746, 0.0755, 0.7246]], "relaxed_in": "r²SCAN+rVV10", "before_relaxation": {"source": "a measured one from the Crystallography Open Database", "space_group": "P-1", "cell": {"a": 5.917, "b": 7.665, "c": 17.819, "alpha": 80, "beta": 85.95, "gamma": 75.91}, "sites": [["C", "2i", 0.0051, 0.0242, 0.392], ["C", "2i", 0.0357, 0.7869, 0.6274], ["C", "2i", 0.101, 0.3191, 0.405], ["C", "2i", 0.1211, 0.6094, 0.1924], ["C", "2i", 0.1233, 0.0715, 0.6401], ["C", "2i", 0.2065, 0.6957, 0.6797], ["C", "2i", 0.2198, 0.245, 0.0749], ["C", "2i", 0.2817, 0.3148, 0.0017], ["C", "2i", 0.2954, 0.9778, 0.6913], ["C", "2i", 0.3191, 0.8401, 0.9751], ["C", "2i", 0.3371, 0.7905, 0.7118], ["C", "2i", 0.3798, 0.9116, 0.9018], ["C", "2i", 0.3883, 0.1316, 0.1233], ["C", "2i", 0.3998, 0.3061, 0.4879], ["C", "2i", 0.4262, 0.6464, 0.1025], ["C", "2i", 0.4858, 0.7266, 0.0239], ["H", "2i", 0.0486, 0.3629, 0.8057], ["H", "2i", 0.0651, 0.2726, 0.0924], ["H", "2i", 0.0925, 0.1991, 0.6274], ["H", "2i", 0.1211, 0.9625, 0.4277], ["H", "2i", 0.1625, 0.8667, 0.9926], ["H", "2i", 0.1666, 0.3905, 0.9691], ["H", "2i", 0.1765, 0.6608, 0.231], ["H", "2i", 0.1788, 0.4756, 0.2021], ["H", "2i", 0.2315, 0.5658, 0.695], ["H", "2i", 0.2673, 0.9885, 0.869], ["H", "2i", 0.2968, 0.3917, 0.5177], ["H", "2i", 0.4529, 0.7279, 0.7474], ["H", "2i", 0.4821, 0.3725, 0.4492], ["H", "2i", 0.4939, 0.786, 0.4784], ["O", "2i", 0.0718, 0.4823, 0.3902], ["O", "2i", 0.1951, 0.6857, 0.1173], ["O", "2i", 0.2609, 0.2132, 0.4529], ["O", "2i", 0.4333, 0.4449, 0.8519], ["S", "2i", 0.2816, 0.0543, 0.2155], ["S", "2i", 0.4427, 0.1181, 0.7294]]}}, "measured": ["Measured at 150 K: a = 5.917 Å, b = 7.665 Å, c = 17.819 Å, α = 80.00°, β = 85.95° and γ = 75.91° (Lavenn et al., Chemical communications (Cambridge, England), 2016; COD 7118776). The relaxed volume is 5.8% smaller. In the measured cell, the relaxed fractional coordinates put the farthest atom 0.70 Å from its measured place."], "notes_on_the_results": {"notes": ["DFT reaches this structure both by itself and after a learned potential has taken the relaxation's first steps. No distortion of lower symmetry was looked for, except any that an order of spins or orbitals brings, so the crystal may be unstable against one.", "The crystal's relaxation moved far from the starting structure.", "Its volume ends 6% smaller and its cell's b ends 6% shorter than in the measured structure from which it began. The calculation leaves out thermal and zero-point expansion.", "The strongest bonds, judged by their lengths, form separate C₁₆H₁₄O₄S₂ groups, and the shortest contact between those is H–H at 2.16 Å. Between atoms other than H it is C–O at 3.23 Å.", "No moments survive from a start with parallel spins.", "The band gap is indirect, from the zone-boundary point k = (0, 0.5, 0.5) to a point near k = (0.36, 0, 0.36). The least direct gap lies at the zone-boundary point k = (0, 0.5, 0.5). Here k is in the reciprocal axes of the conventional cell."]}, "run_times": {"relaxation_and_ground_state": ["The learned potential PET-MAD, first guess at the structure, which DFT may not use (72 atoms): 50 s on 4 vCPUs (Intel Xeon).", "r²SCAN+rVV10 single point, 2 runs (72 atoms, 16 k-points, spin-polarised): 38 to 40 s each on 16 vCPUs (Intel Xeon).", "r²SCAN+rVV10 relaxation, 5 runs (72 atoms): from 21 s (16 k-points, 2 steps) to 75 s (16 k-points, 21 steps) on 16 vCPUs, summing to 3.3 min.", "r²SCAN+rVV10 single point with band energies, 2 runs (72 atoms, 16 k-points): 33 s (bands at 38 k-points) and 42 s (bands at 68 k-points) on 16 vCPUs (Intel Xeon).", "Together these used 96 vCPU-minutes."]}}